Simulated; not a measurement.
{"formula": "YPSe4", "space_group": "P-1", "property": "electric field gradients and quadrupole couplings", "method": {"name": "r²SCAN+rVV10", "program": "dft", "known_error": "In our tests on 74 crystals, 83 quadrupole couplings of various elements lay typically 10% from the measured ones, and within 25% four times in five, though small ones can be far off."}, "notes": ["The gradients are for atoms at rest. Vzz is the tensor's principal value of largest size. A site's number counts its element's sites in the structure's order.", "The remaining notes are on the crystal's structure and ground state.", "The gap in r²SCAN+rVV10 is typically 20 to 30% too narrow, by our tests."], "structure": {"cell": {"a": 6.676, "b": 6.862, "c": 7.138, "alpha": 85.67, "beta": 87.79, "gamma": 83.23}, "sites": [["Y", "2i", 0.2076, 0.2061, 0.0648], ["P", "2i", 0.3048, 0.7625, 0.7968], ["Se", "2i", 0.0861, 0.0282, 0.7352], ["Se", "2i", 0.1123, 0.5257, 0.7595], ["Se", "2i", 0.3857, 0.7688, 0.0966], ["Se", "2i", 0.4287, 0.258, 0.386]], "relaxed_in": "r²SCAN+rVV10", "starting_structure": "a calculated one from the Open Quantum Materials Database"}, "values": {"sites": {"Y": {"Vzz_1e21_V_per_m2": -3.55, "asymmetry": 0.68}, "P": {"Vzz_1e21_V_per_m2": -1.56, "asymmetry": 0.42, "Vzz_axis": "towards a neighbouring Se"}, "Se1": {"Vzz_1e21_V_per_m2": 42.1, "asymmetry": 0.08}, "Se2": {"Vzz_1e21_V_per_m2": 43.1, "asymmetry": 0.07}, "Se3": {"Vzz_1e21_V_per_m2": 42.7, "asymmetry": 0.08}, "Se4": {"Vzz_1e21_V_per_m2": 46.0, "asymmetry": 0.13}}}, "ground_state": {"method": "r²SCAN+rVV10", "program": "dft", "energy_above_hull_meV_per_atom": 0, "magnetic_order": "none"}, "notes_on_the_results": {"notes": ["By Löwdin's projections, P's p orbital along the axis of Vzz holds 1.00 electrons, and the two across it 0.98 each on average. These counts move charge from anions to cations, so they compare only between sites with like neighbours, and to about 0.03 electron. In our tests an imbalance of under 0.2 electron followed the gradient poorly."]}, "run_times": {"this_property": ["r²SCAN+rVV10 single point with electric field gradients (12 atoms, 140 k-points): 16 s on 16 vCPUs (AMD EPYC).", "r²SCAN+rVV10 single point (12 atoms, 140 k-points): 20 s on 16 vCPUs (AMD EPYC).", "Together these used 9.6 vCPU-minutes."]}}